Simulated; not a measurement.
{"step": "Zr(CH3)Cl3* + H* → ZrCl3* + CH4*", "face": "D0₂₃-ZrAl₃(110)", "about": "Part of a network of reactions for the thermal atomic layer deposition of ZrAl3 on itself. The slab was cut from the crystal at rev-vdW-DF2's lattice (a = 4.007, c = 17.296 Å), and is 8.6 Å thick, with its lowest 57% of atoms held and Al outermost. In rev-vdW-DF2 it had the lowest surface energy of 26 endings of 5 low-index faces that aren't polar, each in its smallest cell, at chemical potentials midway between those of the film's equilibria with its two neighbouring solids. In rev-vdW-DF2's tests of this slab with Cl, CO and an adatom, a finer k-mesh than the energies' moved an energy of adsorption by up to 0.03 eV (1.9%), a wider cell (where the site was the same) by 0.01 eV (0.7%), and more held layers by 0.05 eV (3.6%), where the percentages are of those energies' mean size. The film is taken to be this form of the crystal, though it may grow in another, or be amorphous.", "method": "Plane-wave PAW DFT in our DFT code. rev-vdW-DF2 made the structures and vibrations, from starts that learned potentials proposed, and r²SCAN+rVV10, optB88-vdW and RPBE are single points on those structures. optB88-vdW is close kin to rev-vdW-DF2, so their agreement shows little, and RPBE has no dispersion, so it binds large fragments too weakly. A star marks what is adsorbed. Each fragment is alone in its cell on a clean face, where a film that grows is crowded and rough. Energies are electronic, with no zero-point energy unless they say so. The slab is Al66Zr18, with its lowest 48 atoms held, in a cell of 1.47 nm² by 25 Å, with a dipole correction. Its k-mesh is 2×2 shifted for structures and 3×3 shifted for energies, which are extrapolated from a Gaussian smearing of 0.2 eV. Each energy had a search for lower electronic states. rev-vdW-DF2's also tested for a magnet, and the other methods have spin only where it found one. Wavenumbers are with the slab held still, so by the reduced mass the stretch of a bond to one of its atoms is too low, by up to about half where that atom is much the lighter. Reactants and products are each at their lowest found, and apart, from runs that aren't among those timed here. Atoms count as bonded within 1.22 times the sum of their covalent radii plus 0.1 Å, and hollows of different stacking aren't told apart.", "search": "The learned potential PET-MAD began 18 scans and 40 guesses with the bonds half made, and refined the lowest, which it also tried at 24 other places. Another learned potential climbed from 32 copies of the lowest tops. DFT tried 2 of the lowest paths, and a lower one may exist. Moves between sites and conformers are taken to be faster than the step. One calculator jumped between all these structures, which is the likely cause of any warning on its trajectory's energy.", "known_errors": ["Against 15 barriers of small molecules on Ru, Rh, Ir and NiAl, derived from measurements (three are those of functionals that match molecular beams, one of them RPBE), the mean absolute error was 0.41 eV (46% of the mean size) in rev-vdW-DF2, 0.50 (55%) in r²SCAN+rVV10, 0.35 (39%) in optB88-vdW and 0.16 (18%) in RPBE. On average rev-vdW-DF2 put the 7 from the gas 0.56 eV (77%) too low, the 5 splittings on the surface 0.29 eV (31%) too low and the 3 recombinations 0.28 eV (22%) too high. In rev-vdW-DF2, 29 differences between them of over 0.2 eV (0.87 on average) were 58% off, and 86% had the right sign. So rev-vdW-DF2 missed our pass mark (0.2 eV and 25%, with differences under 50% off and 85% right in sign). RPBE met it. Trends between faces are barely tested. No measured case had a halogen, a precursor or a large ligand, or was on Mo or a silicide.", "In all 26 whole reactions that were checked against tabulated enthalpies (of metal halides, carbonyls and RuO₄), all four methods put the way from the gaseous precursor to the film too far uphill, by a mean 1.6 to 1.9 eV a molecule (47% to 57% of the mean size). Their spread doesn't show this error, and how it's shared among the steps is unknown.", "A random 162 steps were searched again on PET-MAD alone, about three times as hard and from another seed. In rev-vdW-DF2 its top was over 0.1 eV lower (about 14% of a typical barrier) in 24, and that much higher in 11. Only 10 of the lower ones were converged saddles that lead to the products, and those were at most 0.5 eV lower.", "As a test of the program alone, VASP made r²SCAN+rVV10 single points on the same structures for 1099 steps of smaller fragments without spin. Its barriers differed from our DFT code's by a mean 0.004 eV (0.6% of their mean size), and by at most 0.03."], "outcome": "The top is a saddle that was converged on DFT's forces, with a negative curvature along its mode. DFT relaxations from its two sides gave the structures before and after it. Those could stop at 0.05 eV/Å, so either may be a shelf and no true minimum.", "top_above_the_reactants_eV": {"rev-vdW-DF2": 0.96, "r²SCAN+rVV10": 1.01, "optB88-vdW": 0.97, "RPBE": 0.82, "range": "0.19 eV, 20% of their mean size (0.05 eV without RPBE)"}, "reaction_energy_eV": {"rev-vdW-DF2": 0.36, "r²SCAN+rVV10": 0.49, "optB88-vdW": 0.35, "RPBE": -0.03, "range": "0.52 eV, 169% of their mean size (0.14 eV without RPBE)", "signs": "too near zero to tell"}, "rates": {"about": "By transition-state theory, at kT/h over the highest in free energy of the top and the two sides, with no tunnelling, diffusion or count of equivalent paths. Where two fragments meet, a constant is per site, and is to be multiplied by both coverages. The adsorbate's atoms vibrate harmonically on a rigid slab, with imaginary modes and those under 50 cm⁻¹ raised to that, which understates the entropy of what is loosely bound.", "°C": [200, 300, 400], "forward": {"rev-vdW-DF2_zero_point_change_to_the_top_eV": 0.0, "rev-vdW-DF2_prefactor_over_the_top_at_300_°C_per_s": "2.3e+13", "log10_rate_constant_per_s": {"rev-vdW-DF2": [3.0, 4.8, 6.1], "r²SCAN+rVV10": [2.5, 4.4, 5.8], "optB88-vdW": [2.9, 4.8, 6.1], "RPBE": [4.5, 6.1, 7.2], "range": [2.0, 1.7, 1.4], "range_without_RPBE": [0.5, 0.4, 0.3]}}, "backward": {"rev-vdW-DF2_zero_point_change_to_the_top_eV": -0.11, "rev-vdW-DF2_prefactor_over_the_top_at_300_°C_per_s": "4.8e+09", "log10_rate_constant_per_s": {"rev-vdW-DF2": [4.5, 5.3, 5.9], "r²SCAN+rVV10": [5.4, 6.1, 6.6], "optB88-vdW": [4.3, 5.2, 5.8], "RPBE": [1.8, 3.2, 4.1], "range": [3.6, 2.9, 2.5], "range_without_RPBE": [1.1, 0.9, 0.8]}}}, "in_rev-vdW-DF2": {"apart": {"Zr(CH3)Cl3*": "Zr to 4 Al and 1 Zr; C to 1 Al; Cl to 1 Al (×3)", "H*": "H to 2 Al", "ZrCl3*": "Zr to 4 Al and 1 Zr; Cl to 1 Al (×3)", "CH4*": "no bond to the slab"}, "along_the_path": {"before": {"eV_against_the_top_on_the_structures_mesh": -0.52, "parting_Zr1–C2_Å": 2.25, "forming_C2–H9_Å": 2.35, "bonded": "Zr to 4 Al and 1 Zr; Cl to 1 Al (×3); H to 1 Al"}, "top": {"eV_against_the_top_on_the_structures_mesh": 0.0, "parting_Zr1–C2_Å": 2.43, "forming_C2–H9_Å": 1.47, "bonded": "Zr to 4 Al and 1 Zr; Cl to 1 Al (×3); H to 1 Al"}, "after": {"eV_against_the_top_on_the_structures_mesh": -0.56, "parting_Zr1–C2_Å": 3.25, "forming_C2–H9_Å": 1.11, "bonded": "Zr to 4 Al and 1 Zr; Cl to 1 Al (×3)"}}, "at_the_top": {"bonds_to_the_slab_Å": {"Zr1–Al(s)": [2.85, 3.13, 3.15, 3.35], "Zr1–Zr(s)": [3.15], "Cl6–Al(s)": [2.42], "Cl7–Al(s)": [2.36], "Cl8–Al(s)": [2.37], "H9–Al(s)": [2.0]}, "own_bonds_Å": {"Zr1–C2": 2.43, "C2–H3": 1.1, "C2–H4": 1.11, "C2–H5": 1.1, "Zr1–Cl6": 2.53, "Zr1–Cl7": 2.64, "Zr1–Cl8": 2.57, "Zr1–H9": 1.96}, "bader_charge_e": -1.39, "bader_charges_e": {"Zr1": 1.56, "C2": -0.3, "H3": 0.03, "H4": 0.0, "H5": 0.03, "Cl6": -0.76, "Cl7": -0.79, "Cl8": -0.78, "H9": -0.39}, "work_function_eV": {"clean": 4.21, "with_it": 4.28}, "d_band_centre_of_the_bonded_atoms_when_clean_eV": 1.24, "largest_move_of_a_slab_atom_Å": 0.16, "wavenumbers_cm-1": "1004i 54 62 71 107 115 128 133 146 164 169 184 197 225 252 282 379 489 777 953 1171 1376 1404 1588 2872 3001 3051", "structure_Å": "Zr1 0.00 0.00 1.62; C2 -1.83 -0.24 3.20; H3 -2.61 0.48 3.46; H4 -1.06 -0.20 3.99; H5 -2.26 -1.25 3.17; Cl6 -0.06 2.45 2.23; Cl7 2.54 0.17 2.32; Cl8 0.34 -2.46 2.29; H9 -1.94 0.19 1.80; Zr(s) 0.50 -0.06 -1.49; Al(s) 2.93 -0.48 0.08; Al(s) 1.00 -2.51 0.01; Al(s) -2.16 0.50 -0.16; Al(s) -0.08 2.56 -0.18"}}, "run_times": ["a search for a fragment's poses with the learned potential PET-MAD (92 atoms): 1,022 s on 16 vCPUs (Intel Xeon).", "a search for a step's saddles with the learned potential PET-MAD (93 atoms): 1,836 s on 16 vCPUs (Intel Xeon).", "rev-vdW-DF2 search for a saddle and its ends in our DFT code, with the learned potential PET-MAD choosing the steps, 2 runs (93 atoms): 362 to 473 s each on 16 vCPUs (AMD EPYC).", "rev-vdW-DF2 relaxation of a slab in our DFT code (84 atoms): 34 s on 16 vCPUs (Intel Xeon).", "rev-vdW-DF2 single point on a slab in our DFT code, with a search for lower electronic states, 3 runs (84 to 93 atoms): 63 to 486 s each on 16 vCPUs (AMD EPYC, Intel Xeon).", "r²SCAN+rVV10 single point on a slab in our DFT code, with a search for lower electronic states, 2 runs (84 to 93 atoms): 99 to 147 s each on 16 vCPUs (AMD EPYC).", "optB88-vdW single point on a slab in our DFT code, with a search for lower electronic states, 2 runs (84 to 93 atoms): 48 to 56 s each on 16 vCPUs (AMD EPYC).", "RPBE single point on a slab in our DFT code, with a search for lower electronic states, 2 runs (84 to 93 atoms): 31 to 37 s each on 16 vCPUs (AMD EPYC).", "searches for saddles and their ends with a learned potential, and not DFT (93 atoms): 12 s on one shared H100.", "rev-vdW-DF2 force constants of an adsorbate by finite differences in our DFT code, 2 runs (93 atoms): 596 to 1,081 s each on 16 vCPUs (AMD EPYC, Intel Xeon)."]}